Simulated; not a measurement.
{"formula": "BaZrO3", "space_group": "Pm-3m", "property": "a U for most anions' p and metals' d shells, and the gap", "method": {"name": "ACBN0, starting from the crystal as relaxed in r²SCAN", "program": "Octopus 16.4; Quantum ESPRESSO 7.5", "run_in": "PBEsol+U by ACBN0", "as_run": ["Octopus calculated a U, less its J, for each shell below, from its own orbitals and occupations by ACBN0, self-consistently in PBEsol, without spin or spin–orbit coupling and with no atom moved."], "by_quantity": ["band gap: PBEsol with ACBN0's U's"], "in_general": "ACBN0 gives most anions' p shells and most metals' filled or filling d shells a U, from their Hartree–Fock energy, self-consistently in PBEsol without spin–orbit coupling. Its orbitals aren't orthogonalised, which can change gaps by 1 eV. A magnet starts from its ground state's order, and its orbitals' states aren't searched. On 67 crystals, four magnetic, our tests missed measured gaps by 0.5 eV on average, and by up to 2.4. Octopus calculates the U's and the bands, and Quantum ESPRESSO checks the gap with the same U's. Our own scripts read the gaps from them."}, "notes": ["Octopus calculated a U, less its J, for each shell below, from its own orbitals and occupations by ACBN0, self-consistently in PBEsol, without spin or spin–orbit coupling and with no atom moved.", "Hubbard U: Zr 4d 0.59 and O 2p 7.65 eV. No other shell gets one. A state counts towards a U by its share on that shell, so the U is smaller, often by half, where the shell's band mixes with another.", "The band edges were sought on the k-mesh, and at the ground state's own edges and nearest valleys."], "structure": {"cell": {"a": 4.205}, "sites": [["Ba", "1a", 0, 0, 0], ["Zr", "1b", 0.5, 0.5, 0.5], ["O", "3c", 0, 0.5, 0.5]], "relaxed_in": "r²SCAN", "starting_structure": "a measured one from the Crystallography Open Database"}, "values": {"band_gap_by_ACBN0_in_eV": 4.96, "mean_U_of_the_most_electronegative_anion's_p_shell_by_ACBN0_in_eV": 7.7}, "notes_on_the_results": {"notes": ["Band gap: those U's give 4.96 eV (Quantum ESPRESSO, which checks it, gives 5.01 eV). It is indirect, and the least direct one is 5.12 eV. In plain PBEsol, on the same structure, the gap is 3.11 eV."]}, "run_times": {"this_calculation": ["Octopus, PBEsol ACBN0 self-consistent DFT+U ground state with a second run without U (5 atoms, 4×4×4 k-mesh, 26×26×26 real-space grid): 88 s on 16 vCPUs (AMD EPYC)."]}}